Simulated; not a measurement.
{"formula": "ZnTe", "space_group": "P6_422", "property": "surface energy and band edges", "of": {"face": "(1 0 -1 1)", "termination": "half a plane of Te, with Te at 0.58 Å and Zn at 1.15 Å beneath it as cut"}, "method": {"name": "r²SCAN+rVV10 on a slab", "program": "dft"}, "notes": ["The cut leaves half of one plane on each side, and a face that ends in a whole plane can have very different values.", "The cut breaks 9.0 Zn–Te (2.68 Å) bonds per nm², for the two new faces together.", "The slab is bare and stoichiometric. A learned potential (PET-OMat) chose its cut and starting positions, from which r²SCAN+rVV10 relaxed it, with its middle held.", "The values leave out spin–orbit coupling.", "The remaining notes are on the crystal's structure and ground state.", "Without spin–orbit coupling, a narrow gap in r²SCAN+rVV10 of a compound of Sb, Te, Hg or Tl can be too wide as well as too narrow.", "With spin–orbit coupling a gap in r²SCAN+rVV10 is usually too narrow, so it needn't be nearer the real one than the gap without."], "caution": "Some of these results are doubtful; see the notes after them.", "structure": {"cell": {"a": 4.272, "c": 9.674}, "sites": [["Zn", "3c", 0.5, 0, 0], ["Te", "3d", 0.5, 0, 0.5]], "relaxed_in": "r²SCAN+rVV10", "starting_structure": "a calculated one from the Materials Project", "slab": {"atoms": 84, "thickness_A": 24.2, "surface_cell": {"a": 4.27, "b": 20.72, "gamma": 90.0}}}, "values": {"surface_energy_J_per_m2": null, "ionisation_energy_eV": null, "electron_affinity_eV": null}, "ground_state": {"method": "r²SCAN+rVV10", "program": "dft", "energy_above_hull_meV_per_atom": 141, "magnetic_order": "none"}, "notes_on_the_results": {"notes": ["More than 3.5 Å below the face, neighbouring atoms move 1.6 Å against each other as the slab relaxes, so it may no longer be a piece of this crystal. So its figures are unreliable, and none is given as a value.", "The remaining notes are on the crystal's structure and ground state.", "The crystal's relaxation began in space group P3_121 with 6 atoms in the primitive cell, and ended within 0.03 Å of the higher symmetry of space group P6_422.", "The crystal lies 141 meV per atom above another structure of this formula, a measured one (COD 1540181) in space group F-43m."], "on_the_method": {"known_error": "None applies, since it gives no value."}}, "run_times": {"this_property": ["The learned potential PET-OMat, first guess at the structure, which DFT may not use (6 atoms): 11 s on 4 vCPUs (AMD EPYC).", "The learned potential PET-OMat, screening and relaxations of candidate slabs, 3 runs (at most 128 atoms): from 53 s (1 face) to 5.8 min (13 faces) on 16 vCPUs, summing to 8.5 min.", "r²SCAN+rVV10 relaxation in a fixed cell, 8 runs (cell with vacuum): from 22 s (24 atoms, 8 k-points, 5 steps) to 5.0 min (84 atoms, 12 k-points, 9 steps) on 16 vCPUs (AMD EPYC), summing to 11 min.", "r²SCAN+rVV10 single point, 9 runs (cell with vacuum): from 16 s (30 atoms, 10 k-points) to 2.0 min (84 atoms, 14 k-points) on 16 vCPUs (AMD EPYC), summing to 6.3 min.", "r²SCAN+rVV10 single point, 6 runs: from 13 s (6 atoms, 90 k-points) to 55 s (12 atoms, 140 k-points) on 4 vCPUs (AMD EPYC), summing to 2.6 min.", "r²SCAN+rVV10 single point with band energies, 4 runs (cell with vacuum): from 64 s (36 atoms, 15 k-points, bands at 21 k-points) to 4.7 min (84 atoms, 14 k-points, bands at 15 k-points) on 16 vCPUs (AMD EPYC), summing to 10 min.", "r²SCAN+rVV10 single point with band energies, 2 runs (6 atoms, bands at 1 k-point): 6 s (75 k-points) and 7 s (144 k-points) on 4 vCPUs (AMD EPYC).", "HSE06 single point with band energies (6 atoms, 144 k-points, bands at 3 k-points): 44 s on 16 vCPUs (AMD EPYC).", "HSE06 single point, 3 runs (cell with vacuum): from 50 s (24 atoms, 6 k-points) to 3.1 min (60 atoms, 3 k-points) on 16 vCPUs (AMD EPYC), summing to 4.8 min.", "Together these used 11 vCPU-hours.", "These runs were for 4 cuts of its faces together."]}}